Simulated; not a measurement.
{"what": "The least recoil energy that knocks N off a surface, as in sputtering and in the ion step of plasma atomic layer etching", "surface": "bare Mo(100), then modified (added N: 2 in the cell, or 2.5 per nm²)", "kick": "It's given to the N atom, along the outward normal.", "series": "Other records change the material, its ending, the modifier, its coverage, the kicked atoms or the angle.", "method": "Born–Oppenheimer molecular dynamics in plane-wave PAW DFT, with r²SCAN in VASP, a cutoff of 400 eV and no dipole correction. It has a shifted 2×2 mesh, Gaussian smearing of 0.2 eV, whose free energy it follows, and the PAW files Mo and N.", "search": "The kicked atoms are given one common velocity, and the rest start still, at 0 K. Velocity Verlet moves them on VASP's forces, with no thermostat and a time step that keeps each move under about 0.1 Å. As bonds stretch, the electrons are solved again from spin-polarised starts, and a lower state is taken. A trial near the threshold then goes back to about where that state became the lower. The energy that it still gains is added to the outward motion of the kicked atoms and their ligands. A trial ends once the leading atom has turned back, or has come clear, with whatever it carries, by 2.5 Å more than the covalent radii's sum and at least 4 Å, or by 0.8 Å less once it's over the whole slab and pulled by under 0.2 eV/Å. One that does neither in 1.6 ps or 700 steps, or that nears the slab's next image, counts as not leaving. One that is clear counts as leaving if it has energy to spare. That is its kinetic energy along the normal, less the binding that remains and the numerical drift of the total energy, of which a hot molecule, or one with atoms that weren't kicked, is charged only its rise's share. The binding comes from the slab and the fragment calculated apart, each neutral and as it stands. Kicks are tried until one that takes it off and one that doesn't lie within 6%. That assumes that a stronger kick never does less, which can fail where the atom runs into others or can take them with it. Where that seemed likely, a weaker kick was tried too.", "limits": "This is one site and one direction, and counts only the first flight. What leaves is taken to be neutral, and the electrons stay in their lowest state that was found. Their total spin is free to change, which a real flight may be too quick for, and would then cost more. There are no vibrations, which would spread the threshold, and no spin–orbit coupling, which would lower it for a heavy open-shell atom. It isn't the ion energy at which sputtering begins, since an ion passes on only part of its energy, and that has to be turned outwards.", "check_against_measurements": "Three thresholds in r²SCAN were checked against electron-beam damage. A threshold's largest part is the energy to free an atom, which was checked by 24 elements' cohesive energies, without zero-point or spin–orbit terms. In r²SCAN those are a mean of 0.36 eV (6%) off, and the differences between elements 0.51 eV (25%), of which 94% have the right sign. The three thresholds meet the marks that were set beforehand, but those differences miss theirs, of 20%, so a comparison between elemental solids is rough. Its bonds to other elements weren't checked.", "slab": "Mo₅₆N₂, over 79 Å². The slab was cut from the bulk crystal, with 7 atomic layers. The lowest 2 are held at the bulk's places. The modified layer is the lowest, in r²SCAN+rVV10 in our DFT code, of those that learned potentials proposed after 7,708 trial structures. A plasma leaves a layer that is less ordered, and often thicker. Its lattice is r²SCAN+rVV10's, from our DFT code. Its free atoms were relaxed in r²SCAN in VASP, to a largest force of 0.03 eV/Å.", "threshold_in_r²SCAN": {"eV": 7.77, "between_eV": [7.558, 7.974], "found": "as the middle of those two kicks, to within 2.7%", "the_N_leaves_just_above_it_as": "N", "ratio_to_the_frozen_removal_energy": 1.01}, "doubts": ["Some of these results are doubtful; see the notes after them."], "the_kicked_atoms": {"about": "In r²SCAN, before the kick. Bonds are judged by distance, up to 1.25 times the covalent radii's sum, but none is counted between a compound's cations, and only one for an H on a non-metal. Bader's charges scatter by about 0.1 e between like atoms.", "kicked_mass_Da": 14.0, "depth_of_the_N_under_the_highest_atom_Å": 0.0, "bonds_to_the_rest_Å": {"N–Mo": [2.12, 2.12, 2.13, 2.27, 2.27]}, "Bader_charges_e": {"the_kicked_N": -1.32, "mean_of_the_atoms_that_hold_it": {"Mo": 0.31}}, "the_slab's_moment_μB": 9.71}, "frozen_removal_energy": {"about": "The energy to take the kicked atoms far away with every atom frozen, theirs and the slab's, as single points on the r²SCAN structure. The slab and the free atoms are each neutral, and each the lowest that a few starting spins led to. The other methods start from r²SCAN's electronic states, and only rVV10 has long-range dispersion. Nothing relaxes, so it's more than a desorption energy.", "eV": {"r²SCAN": 7.66, "r²SCAN+rVV10": 7.79, "PBEsol": 8.41, "RPBE": 7.29}, "the_methods": "agree that it costs energy", "spread_eV": 1.12, "spread_%_of_r²SCAN's": 14.7, "moments_in_r²SCAN_μB": {"free N": 3, "the slab that is left": 9.82}, "note": "The slab that is left has 0.0 μB in PBEsol and 0.1 μB in RPBE."}, "trials_in_r²SCAN": [{"kick_eV": 7.558, "outcome": "the N turned back", "after_fs": 109, "steps_calculated": 50, "highest_rise_Å": 2.57, "gained_by_changes_of_spin_state_eV": 0.35, "drift_of_the_total_energy_%_of_the_kick": -0.2}, {"kick_eV": 7.974, "outcome": "N leaves", "after_fs": 69, "steps_calculated": 42, "highest_rise_Å": 3.06, "kinetic_energy_along_the_normal_eV": 0.34, "binding_that_remains_eV": 0.15, "spare_eV": 0.18, "gained_by_changes_of_spin_state_eV": 0.01, "drift_of_the_total_energy_%_of_the_kick": 0.2}, {"kick_eV": 11.03, "outcome": "N leaves", "after_fs": 35, "steps_calculated": 34, "highest_rise_Å": 3.03, "kinetic_energy_along_the_normal_eV": 3.45, "binding_that_remains_eV": 0.15, "spare_eV": 3.3, "drift_of_the_total_energy_%_of_the_kick": 0.0}], "the_slowest_flight_that_left": {"about": "In r²SCAN, after the kick of 7.974 eV. The rise, the kinetic energy and the pull are along the normal, for the centre of mass of the kicked atoms with any ligands that hung on them, less any that have broken away. Their moment is that within the PAW spheres, which hold only part of it.", "columns": ["fs", "rise_Å", "kinetic_energy_eV", "the_cell's_potential_energy_eV", "pull_back_eV_per_Å", "moment_μB"], "rows": [[5.28, 0.54, 6.64, 1.34, 4.08, 0.01], [11.43, 1.07, 4.21, 3.73, 4.88, 0.01], [18.12, 1.5, 2.21, 5.67, 3.78, 0.92], [30.0, 2.02, 0.93, 6.85, 1.36, 1.54], [46.42, 2.52, 0.52, 7.22, 0.46, 1.75], [68.87, 3.06, 0.34, 7.43, 0.2, 1.85]], "hardest_pull_eV_per_Å": 4.95, "at_a_rise_of_Å": 1.15, "as_N_comes_clear": {"angle_from_the_normal_deg": 0, "kinetic_energy_of_its_sideways_motion_eV": 0.0, "kinetic_energy_of_the_slab_eV": 0.21, "largest_move_of_an_atom_of_the_slab_Å": 0.2}}, "least_energy_of_a_particle_that_could_give_the_kick": {"about": "By the kinematics of one elastic head-on collision, from the r²SCAN threshold. They hold only for one direct hit from behind the atom, as by an electron that has crossed a thin foil, and aren't thresholds for a plasma's ions.", "an_ion_eV": {"He": 11.2, "Ne": 8.03, "Ar": 10.1, "Kr": 15.8, "Xe": 22.3}, "an_electron_keV": 47.4}, "tests_of_the_method": {"The frozen removal energy in r²SCAN on a shifted 4×4 mesh": {"eV": 7.7, "difference_eV": 0.04, "difference_%": 0.5}, "The frozen removal energy in r²SCAN with harder or semicore PAW files at 600 eV": {"eV": 7.72, "difference_eV": 0.06, "difference_%": 0.7}}, "structure": {"about": "In Å, with atoms counted from 0.", "cell": [[8.893, 0.0, 0.0], [0.0, 8.893, 0.0], [0.0, 0.0, 23.9]], "symbols": ["Mo", "Mo", "Mo", "Mo", "Mo", "Mo", "Mo", "Mo", "Mo", "Mo", "Mo", "Mo", "Mo", "Mo", "Mo", "Mo", "Mo", "Mo", "Mo", "Mo", "Mo", "Mo", "Mo", "Mo", "Mo", "Mo", "Mo", "Mo", "Mo", "Mo", "Mo", "Mo", "Mo", "Mo", "Mo", "Mo", "Mo", "Mo", "Mo", "Mo", "Mo", "Mo", "Mo", "Mo", "Mo", "Mo", "Mo", "Mo", "Mo", "Mo", "Mo", "Mo", "Mo", "Mo", "Mo", "Mo", "N", "N"], "positions": [[0.0, 2.223, 2.0], [2.223, 4.446, 2.0], [0.0, 6.67, 2.0], [2.223, 0.0, 2.0], [4.446, 2.223, 2.0], [6.67, 4.446, 2.0], [4.446, 6.67, 2.0], [6.67, 0.0, 2.0], [0.0, 0.0, 3.572], [2.223, 2.223, 3.572], [0.0, 4.446, 3.572], [2.223, 6.67, 3.572], [4.446, 0.0, 3.572], [6.67, 2.223, 3.572], [4.446, 4.446, 3.572], [6.67, 6.67, 3.572], [0.0, 6.67, 5.105], [2.223, -0.008, 5.112], [0.0, 2.223, 5.112], [2.223, 4.454, 5.112], [4.446, 6.67, 5.105], [6.669, -0.008, 5.112], [4.446, 2.223, 5.112], [6.669, 4.454, 5.112], [0.0, 4.448, 6.738], [2.223, 6.67, 6.716], [0.0, -0.002, 6.739], [2.223, 2.223, 6.683], [4.446, 4.448, 6.738], [6.669, 6.67, 6.716], [4.446, -0.002, 6.738], [6.669, 2.223, 6.683], [0.0, 2.223, 8.246], [2.223, 4.489, 8.258], [0.0, 6.67, 8.249], [2.223, -0.043, 8.258], [4.446, 2.223, 8.246], [6.669, 4.489, 8.258], [4.446, 6.67, 8.249], [6.669, -0.043, 8.258], [0.0, -0.002, 9.921], [2.223, 2.223, 9.73], [0.0, 4.449, 9.921], [2.223, 6.67, 9.917], [4.447, -0.002, 9.921], [6.669, 2.223, 9.73], [4.447, 4.449, 9.921], [6.67, 6.67, 9.917], [0.008, 6.67, 11.251], [2.221, 0.178, 11.312], [-0.001, 2.223, 11.39], [2.221, 4.269, 11.312], [4.454, 6.67, 11.251], [6.667, 0.178, 11.312], [4.446, 2.223, 11.389], [6.667, 4.269, 11.312], [2.223, 2.223, 11.862], [6.669, 2.223, 11.862]], "held_atoms": [0, 1, 2, 3, 4, 5, 6, 7, 8, 9, 10, 11, 12, 13, 14, 15], "kicked_atoms": [56], "direction_of_the_kick": [0, 0, 1], "moves_of_over_0.2_Å_by_the_end_of_the_trial_at_7.974_eV": {"N 56": [0.0, 0.0, 3.06]}}, "notes_on_the_results": {"doubts": ["r²SCAN gives this metal's slab magnetic moments, which the real one probably lacks."]}, "run_times": ["r²SCAN relaxation in VASP (58 atoms): 2,250 s on 32 vCPUs (Intel Xeon).", "single point in VASP (r²SCAN), 8 runs (57 to 58 atoms): 1,060 to 5,912 s each on 32 vCPUs (AMD EPYC, Intel Xeon).", "single points of a free atom or molecule in VASP, in several spin states (r²SCAN), 2 runs (1 atoms): 18 to 43 s each on 16 vCPUs (AMD EPYC, Intel Xeon).", "a leg of a r²SCAN trajectory in VASP, 7 runs (58 atoms): 1,825 to 7,406 s each on 32 vCPUs (AMD EPYC, Intel Xeon).", "single points in VASP (r²SCAN, r²SCAN+rVV10, PBEsol, RPBE), 2 runs (57 to 58 atoms): 2,230 to 2,236 s each on 32 vCPUs (AMD EPYC, Intel Xeon).", "single points of a free atom or molecule in VASP, in several spin states (r²SCAN, r²SCAN+rVV10, PBEsol, RPBE) (1 atoms): 28 s on 16 vCPUs (AMD EPYC).", "r²SCAN single point in VASP, with Bader's charges by critic2 (58 atoms): 993 s on 32 vCPUs (AMD EPYC)."]}